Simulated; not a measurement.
{"formula": "MgCu4Zn3", "space_group": "P4/mmm", "property": "plasma frequency and Fermi velocity", "method": {"name": "r²SCAN", "program": "The DFT code and BoltzTraP2 26.3.1", "known_error": "In our tests on 28 metals, its plasma frequencies missed the measured ones by 13% in the median and were mostly too high, most of all in the magnets Fe and FeSn, at 1.7 and 2.6 times the measured."}, "notes": ["BoltzTraP2 interpolated the bands from 1170 irreducible k-points. The sums over the Fermi surface are at 300 K, without spin–orbit coupling. The plasma frequency is Drude's, unscreened. All electrons are taken to have one mean free path λ, which isn't calculated. Correlations that make electrons heavier are left out."], "structure": {"cell": {"a": 4.105, "c": 6.174}, "sites": [["Mg", "1a", 0, 0, 0], ["Cu", "4i", 0, 0.5, 0.2638], ["Zn", "1b", 0, 0, 0.5], ["Zn", "1c", 0.5, 0.5, 0], ["Zn", "1d", 0.5, 0.5, 0.5]], "relaxed_in": "r²SCAN", "starting_structure": "a calculated one from the Alexandria database"}, "values": {"plasma_frequency_eV": 8.79, "rms_fermi_velocity_1e5_m_per_s": 12.5, "resistivity_times_mean_free_path_1e-16_ohm_m2": 8.14, "lowest_plasma_frequency_eV": 8.56, "highest_plasma_frequency_eV": 8.9, "resistivity_times_mean_free_path_along_best_axis_1e-16_ohm_m2": 7.93, "resistivity_times_mean_free_path_along_worst_axis_1e-16_ohm_m2": 8.58}, "ground_state": {"method": "r²SCAN", "program": "dft", "energy_above_hull_meV_per_atom": 42, "magnetic_order": "none"}, "notes_on_the_results": {"notes": ["The plasma frequency is 8.90 eV in the ab plane and 8.56 along c, with a root mean square of 8.79. On their own k-mesh, these sums have 0.25 states per eV and atom at the Fermi level.", "The resistivity times λ is 7.93 × 10⁻¹⁶ Ω m² in the ab plane and 8.58 along c, with a harmonic mean of 8.14."]}, "run_times": {"this_property": ["r²SCAN single point with band energies, 2 runs (8 atoms, 400 k-points): 16 s (bands at 75 k-points) and 19 s (bands at 195 k-points) on 4 vCPUs (AMD EPYC).", "r²SCAN single point with band energies, 5 runs (8 atoms, 400 k-points): from 9 s (bands at 320 k-points) to 15 s (bands at 1,170 k-points) on 16 vCPUs (AMD EPYC), summing to 55 s.", "BoltzTraP2, band interpolation and Boltzmann transport, 4 runs (8 atoms, 6 bands): from 8 s (195 irreducible k-points) to 20 s (1,170 irreducible k-points) on 4 vCPUs (AMD EPYC), summing to 53 s.", "Together these used 21 vCPU-minutes."]}}